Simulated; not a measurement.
{"formula": "NaHg2O2Cl", "space_group": "P6_222", "property": "relaxed structure and formation energy", "method": {"name": "r²SCAN", "program": "dft", "known_error": "On oxides and halides in our tests, it missed measured formation enthalpies by 0.07 eV per atom and volumes by 1% on average. Its competing phases and elements may have used any of our builds. Put on one zero, their energies agreed within 0.13 meV per atom in nine of ten, but about one magnetic run in fifty ended in another state."}, "notes": ["A learned potential took the relaxation's first steps, and DFT finished it. No distortion of lower symmetry was looked for, except any that an order of spins or orbitals brings, so the crystal may be unstable against one.", "The values with spin–orbit coupling rest on a further run, with no atom moved. All the others leave it out.", "The hull is built from a list of measured and predicted phases of these elements, in the same method. Most of those were relaxed by a learned potential and then loosely by DFT, which in a few left the potential's cell as it was.", "The formation energy is relative to bcc Na, solid Hg, O₂ molecules and Cl₂ molecules.", "Our list of phases has no other structure of this formula, so none was compared.", "The gap in r²SCAN is typically 20 to 30% too narrow, by our tests."], "structure": {"cell": {"a": 6.543, "c": 9.615}, "sites": [["Na", "3a", 0, 0, 0], ["Hg", "6f", 0.5, 0, 0.1724], ["O", "6j", 0.1472, 0.2944, 0.5], ["Cl", "3d", 0.5, 0, 0.5]], "relaxed_in": "r²SCAN", "before_relaxation": {"source": "a calculated one from the Open Quantum Materials Database", "space_group": "P6_222", "cell": {"a": 6.604, "c": 9.599}, "sites": [["Na", "3a", 0, 0, 0], ["Hg", "6f", 0.5, 0, 0.1753], ["O", "6j", 0.1452, 0.2904, 0.5], ["Cl", "3d", 0.5, 0, 0.5]]}}, "values": {"formation_energy_eV_per_atom": -0.969, "energy_above_hull_meV_per_atom": 0, "cohesive_energy_eV_per_atom": 2.47, "band_gap_eV": 2.47, "gap_is_direct": false, "least_direct_gap_eV": 2.53, "density_g_per_cm3": 6.87, "volume_Å3_per_atom": 19.81, "magnetic_order": "none", "formation_energy_with_spin_orbit_eV_per_atom": -0.975, "band_gap_with_spin_orbit_eV": 2.44, "least_direct_gap_with_spin_orbit_eV": 2.51, "dimensions_of_bonding": 3, "is_polar": false, "nearest_neighbours_Å": {"Hg–O": 2.01, "Na–O": 2.31, "Hg–Cl": 3.15}, "neighbours": {"Na": "4 O at 2.31 Å [NaO₄, with angles of 92, 103 and 138°]", "Hg": "2 O at 2.01 Å (177° apart), 3 Cl (1 at 3.15 and 2 at 3.27 Å) and 3 Hg (2 at 3.27 and 1 at 3.31 Å)", "O": "2 Hg at 2.01 Å (109° apart) and 2 Na at 2.31 Å", "Cl": "6 Hg (2 at 3.15 and 4 at 3.27 Å)"}, "shortest_distances_of_other_pairs_Å": {"Na–Na": 3.21, "Na–Hg": 3.62}, "lowest_mixture_of_other_formulas": [{"formula": "HgO", "space_group": "Pnma", "share_of_atoms": 0.667, "formation_energy_eV_per_atom": -0.403, "structure_is_from": "the Materials Project"}, {"formula": "NaCl", "space_group": "Fm-3m", "share_of_atoms": 0.333, "formation_energy_eV_per_atom": -2.098, "structure_is_from": "the Materials Project"}], "energy_above_that_mixture_meV_per_atom": -1}, "notes_on_the_results": {"notes": ["Through its 4 O, Na shares edges with 2 Na, and corners with 8 Hg. Through its 2 O and 3 Cl, Hg shares edges with 4 Hg, and corners with 4 Na and 9 Hg (Hg–Cl–Hg 91 to 180°).", "The relaxed crystal is itself among the listed phases, one from OQMD.", "No moments survive from a start with parallel spins.", "The band gap is indirect, from A to Γ. The least direct gap lies at a point near k = (0, 0, 0.07). Here k is in the reciprocal axes of the conventional cell."]}, "run_times": {"relaxation_and_ground_state": ["The learned potential PET-MAD, first guess at the structure, which DFT may not use (18 atoms): 13 s on 4 vCPUs (AMD EPYC).", "r²SCAN single point, 2 runs (18 atoms): 14 s (18 k-points) and 36 s (48 k-points, spin-polarised) on 4 vCPUs (Intel Xeon).", "r²SCAN relaxation (18 atoms, 48 k-points, 6 steps): 34 s on 4 vCPUs (Intel Xeon).", "r²SCAN relaxation (18 atoms, 144 k-points, 2 steps): 18 s on 16 vCPUs (Intel Xeon).", "r²SCAN single point with band energies (18 atoms, 48 k-points, bands at 48 k-points): 21 s on 16 vCPUs (Intel Xeon).", "r²SCAN single point with band energies, 2 runs (18 atoms, 48 k-points): 21 s (bands at 6 k-points) and 27 s (bands at 12 k-points) on 4 vCPUs (Intel Xeon).", "r²SCAN+SOC single point with band energies (18 atoms, 18 k-points, bands at 10 k-points): 41 s on 16 vCPUs (Intel Xeon).", "Together these used 31 vCPU-minutes."]}}